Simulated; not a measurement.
{"step": "Si–Si + a free H atom → Si• + H–Si, or a bridge of H", "site": "a vacancy of O", "place": "3.1 Å into the amorphous SiO₂ from interface 1, the Si face, (0001), of 4H-SiC under SiO₂", "stack": "SiO₂ on the polar faces of 4H-SiC", "series": ["the reactions of one O vacancy (at O278, a vacancy of O) in a stack of SiO₂ on the polar faces of 4H-SiC, by the reagent", "the step Si–Si + a free H atom → Si• + H–Si, or a bridge of H, at the O vacancy of amorphous SiO₂ in a stack of SiO₂ on the polar faces of 4H-SiC, by its depth at interface 1, the Si face, (0001), of 4H-SiC under SiO₂"], "model": "The clean cell has 282 atoms and is 11.1 × 11.1 Å in the plane. It repeats 15 Å of 4H-SiC and 11 Å of amorphous SiO₂, with no vacuum. In the plane the 4H-SiC has r²SCAN's lattice constant (a = 3.078 Å). The film is one small, fully bonded network of about 2.2 g/cm³, which stands in for the glass. Interface 1 has 11 Si–O bonds to the film, with one C adatom on three Si. Interface 2 has eight C–Si and three C–O bonds to the film. The cell is one of 48 networks that were annealed by switching bonds under a model of springs, with eight H atoms on chosen sorts of site. The learned potential PET-MAD relaxed the lowest, and r²SCAN chose among eight for a low energy, a clean gap, a small field in the channel and a usual density. The cell was aged until 47 anneals and pushes with PET-MAD proposed nothing that r²SCAN put 0.01 eV lower. r²SCAN then relaxed its atoms and its period. A real interface has many local structures, and this is only one.", "method": "Plane-wave PAW DFT in our DFT code, with waves that fade out about a cutoff of 510 eV and end at 561, the one k-point (¼, ¼, ¼) and 0.01 eV of Gaussian smearing. A model of springs sketched routes for this step, with its possible partners and the sides from which they meet. A learned potential followed those, and proposed 4 routes. The meta-GGA r²SCAN took a single point at each one's top, and relaxed the ends of each, with all atoms free in a fixed lattice. It ran a climbing-image nudged elastic band of five inner images on 2 of them, and the one with about the lowest top is given, with a preference for the named bonds and for low ends. The screened hybrid HSE06 then relaxed that route's ends and band again. The values in the double range-separated hybrid HISS and the long-range corrected hybrid LC-ωPBE are single points on HSE06's structures. The values in r²SCAN+rVV10 and the GGA RPBE are single points on r²SCAN's structures. The periodic images of each stage's fitted dipole are removed by this study's own model of layered dielectrics. Every functional's start, top and end were solved with a search for lower electronic states. This is one step at one site of one model, and another mechanism can be lower. The energies have no vibrations, tunnelling or temperature.", "known_errors": "Against 10 measured activation energies of H₂'s reaction with dangling bonds and of the H's loss, with zero-point terms, HSE06 was 0.35 eV off on average (16% of their size). That missed our marks, but beat predicting no change between like cases. The others' mean misses were: HISS 0.36 eV (17%), r²SCAN 0.39 eV (18%). At the Si and Ge of a channel, its barriers counted from H₂ in the gas were on average 0.33 eV too low (21%), and its energies to free an H atom 0.48 eV too high (18%). Some of the measured barriers count from H₂ dissolved in the oxide, which could move that first error by 0.1 eV (6%) either way. Those are all in Si, SiGe, SiC or SiO₂, and no other material's, passivant's or step's energy was checked. In 162 cases drawn at random, a wider search from another seed found a top over 0.1 eV lower in r²SCAN for 11, by up to 1.05 eV (65% of its barrier). In 124 cases, VASP's r²SCAN barrier on the same structures differed by 0.01 eV on average (0.9%). A site alone was relaxed once from the clean stack's structure, with no search for lower forms. ", "notes": ["In r²SCAN another route's start, with the reactants placed otherwise, lies 0.09 eV under this one's, so the barrier from there is that much higher."], "conventions": "The reaction energy is the end's less the start's. Each is this route's own local minimum, with the reactants or the products side by side, and their lowest form can lie well under it. Atoms keep their numbers in the clean stack, but for added ones and the site's own H, which follow those, and z runs across the layers. Each near atom is given in one periodic image, so a bond may cross the cell's edge. An IAO charge is an atom's charge in our DFT code's intrinsic atomic orbitals.", "bonds_in_HSE06": {"broken": ["Si200–Si215"], "formed": ["Si200–H283"]}, "reaction_energy_eV": {"HSE06": -1.23, "HISS": -1.22, "LC-ωPBE": -1.22, "r²SCAN": -1.25, "r²SCAN+rVV10": -1.24, "RPBE": -1.37}, "eV over the neutral site alone and a free H atom": {"start": {"HSE06": 0.37, "LC-ωPBE": 0.37, "r²SCAN": 0.19, "r²SCAN+rVV10": 0.12, "RPBE": 0.57}, "end": {"HSE06": -0.86, "HISS": -0.87, "LC-ωPBE": -0.85, "r²SCAN": -1.06, "r²SCAN+rVV10": -1.12, "RPBE": -0.8}}, "agreement_of_the_functionals": {"spread_of_the_barrier": "0.81 eV, or 99% of HSE06's barrier", "all_give_the_reaction_energy_one_sign": true}, "paths": {"HSE06": {"distance_along_it_angstrom": [0.0, 0.59, 1.34, 1.92, 2.61, 3.48, 4.25], "uncorrected_energy_eV": [0.0, 0.05, 0.38, -0.64, -1.23], "lengths_angstrom": {"Si200–Si215": [2.5, 3.02, 3.42, 3.62], "Si200–H283": [2.88, 2.11, 1.61, 1.46, 1.46, 1.46]}}, "r²SCAN": {"distance_along_it_angstrom": [0.0, 0.48, 1.28, 1.84, 2.58, 3.39, 4.17], "uncorrected_energy_eV": [0.0, 0.03, 0.34, 0.7, -0.73, -1.25], "lengths_angstrom": {"Si200–Si215": [2.39, 2.49, 3.06, 3.42, 3.62], "Si200–H283": [2.86, 2.72, 2.11, 1.62, 1.46, 1.46, 1.46]}}}, "hydrogen's_vibrations_in_r²SCAN": {"moving_atoms_with_all_others_held": ["H283"], "harmonic_modes_per_cm": {"start": [401, 465, 549], "top": [444, 792, 1427], "end": [815, 894, 2332]}, "note": "The top's unstable mode needs atoms that are held here, so it isn't among these, and the top's zero-point term keeps a mode too many.", "zero_point_energy_to_add_eV": {"barrier": {"H": 0.077, "D": 0.055}, "reverse_barrier": {"H": -0.085, "D": -0.06}, "reaction_energy": {"H": 0.163, "D": 0.115}}}, "rates": {"about": "Estimates as (kT/h) exp(−barrier/kT), with any zero-point term above, and with no entropy or tunnelling. They are for atoms that already lie as at that end, so the supply of a reactant isn't in them. A barrier under 0.15 eV has none, nor has a path with no top between its ends, or an end that is held or that lies over a dip. The isotope ratio is from the harmonic partition functions of the modes above. An error of 0.1 eV is a factor of 18 at 125 °C, and of 6 at 400 °C.", "forward at 125 °C": {"spread_in_decades": 10.2, "rate_over_that_with_D_for_every_moving_H": 0.6}, "forward at 400 °C": {"spread_in_decades": 6.1, "rate_over_that_with_D_for_every_moving_H": 0.8}, "reverse at 125 °C": {"spread_in_decades": 8.3, "rate_over_that_with_D_for_every_moving_H": 1.8}, "reverse at 400 °C": {"spread_in_decades": 4.9, "rate_over_that_with_D_for_every_moving_H": 1.3}}, "electrons_in_HSE06": {"gap of 4H-SiC, eV": 3.13, "start": {"iao_charges": {"H283": -0.01, "Si215": 1.37, "Si200": 1.37}, "hirshfeld_spins": {"H283": 0.71}, "localised orbitals over the valence edge of 4H-SiC": [{"eV": -1.22, "spin": "down", "filling": 1.0, "largest_shares": {"Si215": 0.11, "Si200": 0.11, "O190": 0.08, "O232": 0.05}}, {"eV": -0.38, "spin": "up", "filling": 1.0, "largest_shares": {"H283": 0.62, "O190": 0.11}}]}, "top": {"iao_charges": {"H283": -0.08, "Si215": 1.38, "Si200": 1.29}, "hirshfeld_spins": {"O190": 0.31, "H283": 0.25, "Si200": 0.14, "O227": 0.1}, "localised orbitals over the valence edge of 4H-SiC": [{"spin": "up", "filling": 1.0, "largest_shares": {"Si215": 0.22, "Si200": 0.16, "O190": 0.12, "O232": 0.07}}, {"eV": -0.38, "spin": "down", "filling": 1.0, "largest_shares": {"O190": 0.09, "Si215": 0.09, "Si200": 0.08, "H283": 0.06}}, {"eV": 1.22, "spin": "down", "filling": 0.0, "largest_shares": {"H283": 0.31, "O190": 0.27, "O227": 0.1, "Si215": 0.1}}]}, "end": {"iao_charges": {"H283": -0.17, "Si215": 1.36, "Si200": 1.54}, "hirshfeld_spins": {"Si215": 0.59, "O232": 0.09}, "localised orbitals over the valence edge of 4H-SiC": [{"eV": 1.38, "spin": "up", "filling": 1.0, "largest_shares": {"Si215": 0.53, "O232": 0.11, "O190": 0.11}}]}}, "ends_in_HSE06": {"start": [{"atom": "H283", "bonds_angstrom": {}}, {"atom": "Si215", "bonds_angstrom": {"O253": 1.626, "O232": 1.636, "O250": 1.644, "Si200": 2.396}, "bond_angles_degrees": [103.3, 103.4, 109.6, 110.3, 111.1, 118.6]}, {"atom": "Si200", "bonds_angstrom": {"O190": 1.614, "O227": 1.633, "O244": 1.647, "Si215": 2.396}, "bond_angles_degrees": [97.4, 102.4, 105.5, 107.4, 115.1, 129.7]}], "end": [{"atom": "H283", "bonds_angstrom": {"Si200": 1.458}}, {"atom": "Si215", "bonds_angstrom": {"O253": 1.623, "O250": 1.639, "O232": 1.652}, "bond_angles_degrees": [104.0, 109.8, 112.5]}, {"atom": "Si200", "bonds_angstrom": {"H283": 1.458, "O190": 1.624, "O244": 1.633, "O227": 1.649}, "bond_angles_degrees": [105.8, 107.8, 108.2, 109.6, 112.1, 113.3]}]}, "near_atoms_in_HSE06_angstrom": {"start": {"H283": [0.84, -0.27, 0.85], "Si200": [-1.69, 0.7, -0.14], "O190": [-0.41, 0.32, -1.05], "H191": [-0.43, -0.49, -1.57], "O227": [-1.74, -0.02, 1.33], "O244": [-1.48, 2.32, 0.11], "O269": [1.74, 1.67, 1.74], "O267": [2.86, -0.94, -0.55], "Si192": [-1.21, -0.27, 2.83], "O221": [1.74, -2.49, 1.25], "O265": [-0.26, -1.58, 2.87], "O279": [1.74, 0.36, -2.75], "O223": [-0.32, 1.01, 3.28], "Si216": [0.67, 2.2, 2.84], "Si215": [-3.53, -0.47, -1.12], "Si202": [0.66, -2.83, 2.41], "Si217": [3.14, -2.12, 0.55], "Si203": [-1.32, 3.64, 1.05], "O250": [-3.37, -2.0, -0.53], "H182": [-1.1, 3.13, -2.16], "O253": [-3.55, -2.73], "O232": [-4.95, 0.2, -0.64], "O274": [-4.47, 2.2, 1.08], "Si218": [-3.85, -3.33, 0.26], "O272": [-4.95, -0.15, 1.9], "Si199": [-5.35, 0.91, 0.76], "O230": [-4.28, 2.33, -2.78], "Si169": [-3.61, -0.85, -4.36]}, "top, those over 0.1 Å from the start": {"H283": [0.0, 0.0, 0.0], "Si200": [-1.47, 0.66, -0.18], "O190": [-0.84, 0.64, -1.76], "H191": [-0.68, -0.28, -2.03], "O227": [-1.81, 0.05, 1.35], "O244": [-1.34, 2.29, 0.07], "O269": [1.78, 1.57, 1.75], "Si215": [-3.46, -0.54, -1.1], "O232": [-4.84, 0.21, -0.62]}, "end, those over 0.1 Å from the start": {"H283": [0.74, 0.46, 0.13], "Si200": [-0.66, 0.88, 0.02], "O190": [-1.2, 0.44, -1.45], "H191": [-0.85, -0.39, -1.81], "O227": [-1.49, 0.18, 1.26], "O244": [2.5, 0.09], "O269": [1.83, 1.69, 1.9], "Si192": [-1.15, -0.11, 2.82], "O265": [-0.15, -1.39, 2.92], "O223": [-0.32, 3.34], "Si216": [0.77, 2.31, 2.97], "Si215": [-3.71, -0.67, -1.17], "Si202": [0.66, 2.44], "Si203": [-1.02, 3.75, 1.09], "O250": [-3.56, -2.19, -0.57], "O253": [-3.73, -0.87, -2.78], "O232": [-5.12, 0.06], "O274": [-4.3, 2.06, 0.95], "Si218": [-3.93, -3.49, 0.3], "O272": [-4.83, -0.26, 1.83], "Si199": [-5.29, 0.83, 0.74]}}, "other_routes_in_r²SCAN": ["Its start had the H atom bonded to the stack, and not free.", "Its start had the H atom bonded to the stack, and not free.", "Its top lies 0.11 eV over the given one's."], "run_times": ["r²SCAN relaxation in our DFT code (282 atoms): 48 s on 16 vCPUs (AMD EPYC).", "r²SCAN single point with a search for lower states in our DFT code, 5 runs (281 to 282 atoms): 100 to 563 s each on 16 vCPUs (AMD EPYC, Intel Xeon).", "sketches of the reaction's routes from a model of springs: 5 s on 2 vCPUs (AMD EPYC).", "searches for saddles and their ends with a learned potential, and not DFT (282 atoms): 71 s on one shared H100.", "r²SCAN single point in our DFT code, 4 runs (282 atoms): 65 to 140 s each on 16 vCPUs (AMD EPYC, Intel Xeon, Intel Xeon 6975P-C).", "r²SCAN relaxation of a reaction's end in our DFT code, 9 runs (281 to 282 atoms): 135 to 458 s each on 16 vCPUs (AMD EPYC, AMD EPYC 9755, Intel Xeon).", "r²SCAN elastic band in our DFT code, 2 runs (282 atoms): 2,631 to 2,793 s each on 16 vCPUs (Intel Xeon).", "HSE06 relaxation in our DFT code (282 atoms): 221 s on 16 vCPUs (AMD EPYC).", "HSE06 single point with a search for lower states in our DFT code (282 atoms): 29 s on one H200.", "HSE06 relaxation of a reaction's end in our DFT code, 2 runs (281 to 282 atoms): 15 to 19 s each on one H100.", "HSE06 relaxation of a reaction's end in our DFT code (282 atoms): 583 s on 16 vCPUs (AMD EPYC).", "HSE06 elastic band in our DFT code (282 atoms): 6,855 s on 32 vCPUs (AMD EPYC).", "HSE06 single point with a search for lower states in our DFT code, 4 runs (281 to 282 atoms): 30 to 43 s each on one H100.", "HISS single point with a search for lower states in our DFT code, 4 runs (281 to 282 atoms): 45 to 62 s each on one H100.", "HISS single point with a search for lower states in our DFT code (282 atoms): 53 s on one H200.", "RPBE single point with a search for lower states in our DFT code, 5 runs (281 to 282 atoms): 92 to 297 s each on 16 vCPUs (AMD EPYC, Intel Xeon).", "r²SCAN+rVV10 single point with a search for lower states in our DFT code, 5 runs (281 to 282 atoms): 80 to 376 s each on 16 vCPUs (AMD EPYC, Intel Xeon).", "LC-ωPBE single point with a search for lower states in our DFT code, 3 runs (282 atoms): 64 to 89 s each on one H100.", "LC-ωPBE single point with a search for lower states in our DFT code (282 atoms): 68 s on one H200.", "LC-ωPBE single point with a search for lower states in our DFT code (281 atoms): 1,377 s on 32 vCPUs (AMD EPYC).", "r²SCAN displacements of hydrogen in our DFT code, 3 runs (282 atoms): 264 to 375 s each on 16 vCPUs (AMD EPYC, Intel Xeon, Intel Xeon 6975P-C)."]}